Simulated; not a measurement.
{"series": "About 12 foreign atoms per nm² between two crystals of Rh(111)", "what_changes": "their element", "about": "These values are gathered from the members' own records, and the series may have further members that aren't given here. A pair of members is compared in the methods that have both. The methods disagree on it if two put it in opposite orders, each by more than any stated margin, and it's otherwise too close to tell if one is within that margin. Signs are counted likewise. A percentage is null where the mean size is within the margin. Agreement between methods doesn't show that they're right.", "quantities": [{"quantity": "the specific resistance at 300 K, in fΩ m²", "methods_and_checks": ["Landauer transmission at zero bias between perfect leads, by plane-wave DFT, with every method on one structure. The value is 1/G − (1/G₁ + 1/G₂)/2, where G₁ and G₂ are the ballistic conductances of the two leads alone. A join with foreign atoms is in the lowest form that was found with the conductors' faces free to rearrange, and not as a process would leave it. Leads of one conductor are aligned or twinned, so their clean join has no ordinary grain boundary and little or no resistance, whereas two conductors' has its own. Its values can differ twofold between nearly tied forms, or between repeats. This method missed its lab check. On sharp joins of 27 pairs of elemental metals, the main method differed from the resistances measured in cold, mostly sputtered multilayers by a factor of 1.8 on average, with 16 too high, and several off by over threefold. A magnet counted by a quarter of the sum of its two spins' resistances. Without the 4 pairs that mix most in those samples the mean factor was 1.6. Where two pairs' measurements differ by over 75%, it ordered them rightly 83% of the time. Through a layer of h-BN it was many orders of magnitude under the one measurement, whose transferred sheet may not have been in clean contact. We found no usable measurement for a conducting liner, a residue or a compound's join."], "members": [{"member": "B", "note": "It has 12.4 per nm². From the bottom up, the repeat's layers of atoms around the B are 9 Rh / 9 Rh / 7 B / 9 Rh / 9 Rh, with 2.3, 1.4, 1.4 and 2.3 Å between their mean heights. The plane there that the fewest bonds between the leads' atoms cross has 23% as many as in the lower crystal, counting a bond as fading from 2.77 to 3.09 Å. Other forms, in r²SCAN: 0.725 (0.02 J/m² higher) and 0.685 (0.03 J/m² higher).", "r²SCAN": 0.739, "PBEsol": 0.688, "LAK": 0.787}, {"member": "C", "note": "It has 12.4 per nm². From the bottom up, the repeat's layers of atoms around the C are 9 Rh / 9 Rh / 4 C / 9 Rh / 3 C / 9 Rh / 9 Rh, with 2.2, 1.3, 1.3, 1.3, 1.2 and 2.2 Å between their mean heights. The plane there that the fewest bonds between the leads' atoms cross has 29% as many as in the lower crystal, counting a bond as fading from 2.77 to 3.09 Å. Other forms, in r²SCAN: 0.59 (0.04 J/m² higher) and 0.882 (0.05 J/m² higher).", "r²SCAN": 0.615, "PBEsol": 0.612, "LAK": 0.622}, {"member": "Cl", "note": "It has 12.4 per nm². From the bottom up, the repeat's layers of atoms around the Cl are 9 Rh / 9 Rh / 3 Cl / 4 Cl / 9 Rh / 9 Rh, with 2.2, 1.9, 2.8, 2.0 and 2.2 Å between their mean heights. One plane there is crossed by no bond of under 3.09 Å between the leads' atoms. In r²SCAN and LAK: under 1% of the channels pass, so this is tunnelling, for which the method gives only trends and orders of magnitude. Other forms, in r²SCAN: 58.8 (0.00 J/m² higher) and 55 (0.01 J/m² higher).", "r²SCAN": 50.7, "PBEsol": 37.3, "LAK": 57.8}, {"member": "F", "note": "It has 12.4 per nm². From the bottom up, the repeat's layers of atoms around the F are 9 Rh / 9 Rh / 6 F + 3 Rh / 1 F / 9 Rh / 9 Rh, with 2.2, 2.2, 1.0, 1.3 and 2.2 Å between their mean heights. The plane there that the fewest bonds between the leads' atoms cross has 22% as many as in the lower crystal, counting a bond as fading from 2.77 to 3.09 Å. Other forms, in r²SCAN: 1.21 (0.02 J/m² higher) and 1.11 (0.02 J/m² higher).", "r²SCAN": 1.04, "PBEsol": 0.924, "LAK": 1.09}, {"member": "H", "note": "It has 12.4 per nm². From the bottom up, the repeat's layers of atoms around the H are 9 Rh / 9 Rh / 7 H / 9 Rh / 9 Rh, with 2.2, 1.2, 1.2 and 2.2 Å between their mean heights. The plane there that the fewest bonds between the leads' atoms cross has 80% as many as in the lower crystal, counting a bond as fading from 2.77 to 3.09 Å. Other forms, in r²SCAN: 0.0935 (0.00 J/m² higher) and 0.0879 (0.01 J/m² higher).", "r²SCAN": 0.095, "PBEsol": 0.0912, "LAK": 0.101}, {"member": "N", "note": "It has 12.4 per nm². From the bottom up, the repeat's layers of atoms around the N are 9 Rh / 9 Rh / 7 N (over 0.7 Å) / 9 Rh / 9 Rh, with 2.3, 1.5, 1.5 and 2.3 Å between their mean heights. One plane there is crossed by no bond of under 3.09 Å between the leads' atoms. Other forms, in r²SCAN: 0.786 (0.03 J/m² higher) and 1.01 (0.07 J/m² higher).", "r²SCAN": 0.827, "PBEsol": 0.784, "LAK": 0.876}, {"member": "S", "note": "It has 12.4 per nm². From the bottom up, the repeat's layers of atoms around the S are 9 Rh / 5 Rh + 4 S / 6 Rh + 3 S (over 0.8 Å) / 9 Rh / 9 Rh, with 2.3, 2.3, 2.2 and 2.2 Å between their mean heights. The plane there that the fewest bonds between the leads' atoms cross has 24% as many as in the lower crystal, counting a bond as fading from 2.77 to 3.09 Å. Other forms, in r²SCAN: 1.37 (0.04 J/m² higher) and 1.03 (0.05 J/m² higher).", "r²SCAN": 1.03, "PBEsol": 0.998, "LAK": 1.04}, {"member": "Si", "note": "It has 12.4 per nm². From the bottom up, the repeat's layers of atoms around the Si are 9 Rh / 9 Rh / 6 Rh + 4 Si (over 0.8 Å) / 1 Rh / 6 Rh + 3 Si / 9 Rh / 9 Rh, with 2.2, 2.2, 1.5, 0.9, 2.1 and 2.2 Å between their mean heights. The plane there that the fewest bonds between the leads' atoms cross has 42% as many as in the lower crystal, counting a bond as fading from 2.77 to 3.09 Å. Other forms, in r²SCAN: 0.552 (0.04 J/m² higher) and 0.602 (0.05 J/m² higher).", "r²SCAN": 0.706, "PBEsol": 0.702, "LAK": 0.708}], "agreement": {"margin": 0.02, "all methods": {"on_each_member's_sign": {"agree": 8, "disagree": 0}, "on_each_pair's_order": {"agree": 26, "disagree": 1, "too_close_to_tell": 1}}, "PBEsol against r²SCAN": {"on_each_member's_sign": {"agree": 8, "disagree": 0}, "on_each_pair's_order": {"agree": 26, "disagree": 0, "too_close_to_tell": 2}, "mean_difference": -1.71, "mean_absolute_difference_as_percent_of_the_mean_size": 24.5, "mean_absolute_difference_in_changes_between_members_as_percent_of_their_mean_size": 26.4}, "LAK against r²SCAN": {"on_each_member's_sign": {"agree": 8, "disagree": 0}, "on_each_pair's_order": {"agree": 27, "disagree": 0, "too_close_to_tell": 1}, "mean_difference": 0.909, "mean_absolute_difference_as_percent_of_the_mean_size": 13.0, "mean_absolute_difference_in_changes_between_members_as_percent_of_their_mean_size": 14.0}}}, {"quantity": "the least work of separation that was found, with the foreign atoms free to take either face, in J/m²", "methods_and_checks": ["Plane-wave DFT, at 0 K, with the other methods as single points. A join with foreign atoms is in the lowest form that was found with the conductors' faces free to rearrange, and not as a process would leave it. Leads of one conductor are aligned or twinned, so their clean join has no ordinary grain boundary and little or no resistance, whereas two conductors' has its own. Its values can differ twofold between nearly tied forms, or between repeats. The work of separation is the least that was found for a cut at the join, with the foreign atoms free to take any place on either face, so a fast crack may need more. The leads' atoms only relax after each such move, though that can rebuild a face. None comes from or goes to the bulk on parting, so the faces keep any vacancies of the join. Works of adhesion missed our lab check, on 12 similar pairs, nearly all with Cu. Clean cells at 0 K differed from the measurements, most of which were made hot, by 99% of their size on average (10 too high)."], "members": [{"member": "B", "note": "It has 12.4 per nm². From the bottom up, the repeat's layers of atoms around the B are 9 Rh / 9 Rh / 7 B / 9 Rh / 9 Rh, with 2.3, 1.4, 1.4 and 2.3 Å between their mean heights. The plane there that the fewest bonds between the leads' atoms cross has 23% as many as in the lower crystal, counting a bond as fading from 2.77 to 3.09 Å.", "r²SCAN": 4.04, "PBEsol": 4.45, "RPBE": 3.25}, {"member": "C", "note": "It has 12.4 per nm². From the bottom up, the repeat's layers of atoms around the C are 9 Rh / 9 Rh / 4 C / 9 Rh / 3 C / 9 Rh / 9 Rh, with 2.2, 1.3, 1.3, 1.3, 1.2 and 2.2 Å between their mean heights. The plane there that the fewest bonds between the leads' atoms cross has 29% as many as in the lower crystal, counting a bond as fading from 2.77 to 3.09 Å.", "r²SCAN": 3.65, "PBEsol": 4.07, "RPBE": 2.87}, {"member": "Cl", "note": "It has 12.4 per nm². From the bottom up, the repeat's layers of atoms around the Cl are 9 Rh / 9 Rh / 3 Cl / 4 Cl / 9 Rh / 9 Rh, with 2.2, 1.9, 2.8, 2.0 and 2.2 Å between their mean heights. One plane there is crossed by no bond of under 3.09 Å between the leads' atoms. A small or negative work, as in r²SCAN, PBEsol and RPBE, is unsure, since these methods have no long-range dispersion and only r²SCAN relaxed the gap. A negative one can mean that the rearranged halves lie lower, or that the faces repel at that gap in that method.", "r²SCAN": 0.05, "PBEsol": 0.03, "RPBE": -0.04}, {"member": "F", "note": "It has 12.4 per nm². From the bottom up, the repeat's layers of atoms around the F are 9 Rh / 9 Rh / 6 F + 3 Rh / 1 F / 9 Rh / 9 Rh, with 2.2, 2.2, 1.0, 1.3 and 2.2 Å between their mean heights. The plane there that the fewest bonds between the leads' atoms cross has 22% as many as in the lower crystal, counting a bond as fading from 2.77 to 3.09 Å.", "r²SCAN": 1.45, "PBEsol": 1.41, "RPBE": 0.7}, {"member": "H", "note": "It has 12.4 per nm². From the bottom up, the repeat's layers of atoms around the H are 9 Rh / 9 Rh / 7 H / 9 Rh / 9 Rh, with 2.2, 1.2, 1.2 and 2.2 Å between their mean heights. The plane there that the fewest bonds between the leads' atoms cross has 80% as many as in the lower crystal, counting a bond as fading from 2.77 to 3.09 Å.", "r²SCAN": 2.81, "PBEsol": 3.28, "RPBE": 2.18}, {"member": "N", "note": "It has 12.4 per nm². From the bottom up, the repeat's layers of atoms around the N are 9 Rh / 9 Rh / 7 N (over 0.7 Å) / 9 Rh / 9 Rh, with 2.3, 1.5, 1.5 and 2.3 Å between their mean heights. One plane there is crossed by no bond of under 3.09 Å between the leads' atoms.", "r²SCAN": 1.98, "PBEsol": 2.06, "RPBE": 0.98}, {"member": "S", "note": "It has 12.4 per nm². From the bottom up, the repeat's layers of atoms around the S are 9 Rh / 5 Rh + 4 S / 6 Rh + 3 S (over 0.8 Å) / 9 Rh / 9 Rh, with 2.3, 2.3, 2.2 and 2.2 Å between their mean heights. The plane there that the fewest bonds between the leads' atoms cross has 24% as many as in the lower crystal, counting a bond as fading from 2.77 to 3.09 Å. On parting, 4 Rh of the leads moved by over 1 Å (up to 2.5), and the work includes whatever that rebuilding gains. A small or negative work, as in RPBE, is unsure, since these methods have no long-range dispersion and only r²SCAN relaxed the gap.", "r²SCAN": 0.81, "PBEsol": 1.01, "RPBE": 0.08}, {"member": "Si", "note": "It has 12.4 per nm². From the bottom up, the repeat's layers of atoms around the Si are 9 Rh / 9 Rh / 6 Rh + 4 Si (over 0.8 Å) / 1 Rh / 6 Rh + 3 Si / 9 Rh / 9 Rh, with 2.2, 2.2, 1.5, 0.9, 2.1 and 2.2 Å between their mean heights. The plane there that the fewest bonds between the leads' atoms cross has 42% as many as in the lower crystal, counting a bond as fading from 2.77 to 3.09 Å.", "r²SCAN": 3.6, "PBEsol": 3.92, "RPBE": 2.88}], "agreement": {"margin": 0.05, "all methods": {"on_each_member's_sign": {"agree": 7, "disagree": 0, "too_close_to_tell": 1}, "on_each_pair's_order": {"agree": 27, "disagree": 0, "too_close_to_tell": 1}}, "PBEsol against r²SCAN": {"on_each_member's_sign": {"agree": 7, "disagree": 0, "too_close_to_tell": 1}, "on_each_pair's_order": {"agree": 27, "disagree": 0, "too_close_to_tell": 1}, "mean_difference": 0.23, "mean_absolute_difference_as_percent_of_the_mean_size": 10.7, "mean_absolute_difference_in_changes_between_members_as_percent_of_their_mean_size": 13.9}, "RPBE against r²SCAN": {"on_each_member's_sign": {"agree": 7, "disagree": 0, "too_close_to_tell": 1}, "on_each_pair's_order": {"agree": 27, "disagree": 0, "too_close_to_tell": 1}, "mean_difference": -0.686, "mean_absolute_difference_as_percent_of_the_mean_size": 29.9, "mean_absolute_difference_in_changes_between_members_as_percent_of_their_mean_size": 14.9}}}]}